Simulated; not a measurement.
{"formula": "CuVO3", "space_group": "R-3", "property": "a calculation that gave no result", "of": {"calculation": "a search for hops corrected by DFT", "settings": {"ion": "Cu", "by": "interstitial", "directions": 3}}, "method": {"name": "a search for hops corrected by DFT, for the crystal as relaxed in r²SCAN", "program": "UPET 0.3.1, and the DFT code"}, "notes": ["The remaining notes are on the crystal's structure and ground state.", "r²SCAN puts Cu's and Ag's filled d levels too high, so such a compound's gap is typically 0.8 to 1.5 eV too narrow, and can close."], "caution": "Some of these results are doubtful; see the notes after them.", "structure": {"cell": {"a": 4.929, "c": 14.059}, "sites": [["Cu", "6c", 0, 0, 0.1415], ["V", "6c", 0, 0, 0.3552], ["O", "18f", 0.0078, 0.37, 0.9237]], "relaxed_in": "r²SCAN", "starting_structure": "a calculated one from the Materials Project"}, "ground_state": {"method": "r²SCAN", "program": "dft", "energy_above_hull_meV_per_atom": 0, "magnetic_order": "none"}, "notes_on_the_results": {"notes": ["No barrier is given for interstitial Cu in all three directions, since DFT didn't settle the saddle in 10 steps from the learned potential's structure. The search ran in the learned potential PET-MAD, in a supercell of 80 atoms that repeats every 9.9 Å, with the crystal's lattice held. The interstitial is made by adding Cu⁺, against a uniform background charge. As the potential relaxes it in this supercell, without DFT, the interstitial can rest in several forms. Form A is at (0.00, 0.00, 0.00), with 6 O at 2.07 to 2.17 Å and 6 V at 2.84 to 2.99 Å. Form B, which is 0.16 eV higher, is at (0.11, 0.64, 0.18), with 3 O at 1.83 to 1.95 Å and 2 V at 2.41 to 2.57 Å. Form C, which is 0.18 eV higher, is a pair of Cu atoms 2.32 Å apart that share one Cu site. In r²SCAN, form A is the lowest, and form B is 0.03 eV higher and form C is 0.07 eV higher. Energies are counted from the interstitial's lowest form, and the potential's values, in the same supercell, are in brackets. Those, and the lengths of the hops, come from structures that the potential relaxed and DFT didn't. The interstitial's hops calculated in r²SCAN are one from form B to form B, of 1.07 Å, with its saddle at 0.08 eV (0.21); one from form B to form C, in which 3 atoms move together, by 2.06, 1.96 and 0.90 Å, at 0.09 eV (0.20); one from form C to form C, in which 3 atoms move together, by 1.46, 1.46 and 1.27 Å, at 0.11 eV (0.24); one from form B to form C, in which 2 atoms move together, by 1.47 and 1.46 Å, at 0.13 eV (0.22); one from form C to form C, in which 3 atoms move together, by 1.46, 1.21 and 0.90 Å, at 0.13 eV (0.21); one from form B to form C, in which 2 atoms move together, by 1.71 and 1.46 Å, at 0.14 eV (0.21); one from form A to form B, in which 2 atoms move together, by 1.99 and 1.96 Å, at 0.24 eV (0.28); one from form A to form B, in which 2 atoms move together, by 2.95 and 1.99 Å, at 0.24 eV (0.28); one from form A to form B, of 2.84 Å, at 0.25 eV (0.27); one from form A to form C, in which 3 atoms move together, by 2.07, 2.00 and 1.46 Å, at 0.29 eV (0.33); one from form B to form C, of 0.90 Å, at 0.40 eV (0.20). DFT's steps broke off before they had settled the saddle at 0.40 eV, so that energy is only the last step's, and is no result. The potential's own energies, on structures that it relaxed and DFT didn't, give 0.27 eV in this supercell. Taken as they stand, DFT's give a path in all three directions at 0.24 eV. That figure comes from a run that broke down, so it is no result. In the supercell the potential has 0.24 eV for the saddle that limits its own easiest path, and on the same structures, with no atom moved, a second potential, PET-OMat, has 0.62 eV.", "In hindsight, the atoms don't move in step in the hop whose moves are 1.46, 1.21 and 0.90 Å, though they're said to move together. At the top of its path, at least one of them has under a third of the fastest one's pace, for the length of its move."]}, "run_times": {"this_calculation": ["The learned potential PET-MAD, relaxations and nudged elastic bands for an interstitial's hops (81 atoms, at least 24 paths, minima and saddles relaxed again with 321 atoms): 61 min on 16 vCPUs (AMD EPYC).", "The learned potential PET-MAD, finite-difference Hessian to precondition DFT's steps, 14 runs (81 atoms): 72 s to 2.0 min each on 4 vCPUs (AMD EPYC), summing to 22 min.", "r²SCAN single point, 38 runs (81 atoms, 9 k-points, charged cell): 18 to 31 s each on 16 vCPUs (AMD EPYC), summing to 16 min.", "Together these used 22 vCPU-hours."]}}